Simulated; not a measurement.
{"formula": "Na4NpS5", "space_group": "I4/m", "property": "refractive index and optical absorption", "method": {"name": "r²SCAN by independent particles, moved to HSE06's gap, without excitons, local fields, phonons or spin–orbit coupling", "program": "dft", "known_error": "We have no test on magnets, and in our tests on 54 other crystals with direct gaps over 1.2 eV, it missed the refractive index measured below the gap by 3% on average."}, "notes": ["In a magnet one shift for all transitions is crude, and those within an ion's own shell, which colour many such crystals, are missing. With Np, spin–orbit coupling could lower the edge by anything from almost nothing to about 1.2 eV, and no value from this spectrum is corrected for that. If p, d or f levels of Np form a band edge, spin–orbit coupling mixes them, which can brighten a weak or forbidden transition, though not one that parity forbids. r²SCAN misplaces the f levels of Np, so the transitions from or to them are unreliable.", "Spin–orbit coupling, which is left out, splits a partly filled f shell, and may change the gap and this spectrum markedly.", "The onsets share the error of HSE06's gap. We have no test on such magnets, and in our tests on four magnetic dioxides of actinides HSE06 missed the measured gap by 0.3 eV on average.", "The remaining notes are on the crystal's structure and ground state.", "A partly filled 5f shell has several states in r²SCAN, and a calculation can end in one that is up to 0.1 eV per atom above the lowest, with another gap and another ranking of the magnetic orders.", "The ground state's moments on neptunium are the spins alone, without the orbital moments that spin–orbit coupling brings. The real moments on neptunium, and their order, may be quite different, or they may vanish.", "r²SCAN puts the filled 5f levels of neptunium too high and the empty ones too low, so the real gap may be much wider than r²SCAN's.", "With spin–orbit coupling a gap in r²SCAN is usually too narrow, so it needn't be nearer the real one than the gap without.", "r²SCAN can choose the wrong magnetic order, or give one to a crystal that really has none."], "caution": "Some of these results are doubtful; see the notes after them.", "values": {"refractive_index_at_long_wavelengths": 2.51, "electronic_permittivity": 6.3, "refractive_index_at_589_nm": 2.67, "refractive_index_at_589_nm_by_polarisation": {"across c": 2.81, "along c": 2.89}, "birefringence_at_long_wavelengths": 0.032, "birefringence_at_589_nm": 0.082, "abbe_number": null, "onset_of_direct_absorption_at_1_per_μm_eV": 1.77, "onset_above_band_gap_eV": 0.24, "onset_of_direct_absorption_at_10_per_μm_eV": 1.9, "direct_absorption_at_589_nm_per_μm": 24, "efficiency_of_an_ideal_solar_cell_0.5_μm_thick_by_direct_absorption_percent": 25.0}, "structure": {"cell": {"a": 8.967, "c": 5.512}, "sites": [["Na", "8h", 0.2004, 0.3989, 0], ["Np", "2a", 0, 0, 0], ["S", "2b", 0, 0, 0.5], ["S", "8h", 0.0825, 0.7329, 0]], "relaxed_in": "r²SCAN", "starting_structure": "a calculated one from the Alexandria database"}, "ground_state": {"method": "r²SCAN", "program": "dft", "energy_above_hull_meV_per_atom": 73, "magnetic_order": "antiferromagnetic"}, "notes_on_the_results": {"notes": ["Every transition is moved up by 0.73 eV, which makes the least direct gap 1.56 eV, as in HSE06. The band gap in HSE06 is 1.53 eV, and without phonons nothing is absorbed between the two.", "The transition across r²SCAN's least direct gap is forbidden or nearly so: its Kane energy 2|p|²/m is under 0.01 eV. The first transition at that point whose mean Kane energy is 1 eV or more lies 2.29 eV higher.", "The polarisations' onsets lie close together: their spread, from where one reaches 1 per μm to where all do, is 0.08 eV.", "Up to 9 eV, the mean ε₂, smoothed by 0.1 eV, has peaks of 5.9 at 2.1 eV, 5.0 at 3.4 eV, 5.8 at 4.4 eV and 4.4 at 6.2 eV.", "Light of 589 nm lies above the direct gap, so the index there is the real part of a complex one, which we haven't tested and which can change fast with the wavelength. The mean index doesn't rise from 656 nm to 486, where it is 3.55 and 2.51, so it has no Abbe number.", "Sunlight (AM1.5G) offers 28.0 mA/cm² above the band gap of 1.53 eV, of which a film 500 nm thick on a mirror, with no reflection at its front, absorbs 22.2. With only the radiative loss of a perfect absorber with that gap, a film's efficiency would be 25.0%.", "The order of its spins splits polarisations that the given structure makes alike, so the spread of the onsets is unsure, and the birefringence may owe something to that order."]}, "run_times": {"this_property": ["HSE06 single point with band energies (20 atoms, 18 k-points, bands at 8 k-points, spin-polarised): 18 min on 16 vCPUs (Intel Xeon).", "PBEsol+U single point, 6 runs (20 atoms, 8 k-points, spin-polarised): 24 to 44 s each on 4 vCPUs (Intel Xeon), summing to 2.8 min.", "PBEsol+U search for the lowest filling of the orbitals (20 atoms, 8 k-points, spin-polarised, light settings): 20 s on 4 vCPUs (Intel Xeon).", "HSE06 single point (20 atoms, 18 k-points, spin-polarised): 5.0 min on 16 vCPUs (Intel Xeon).", "r²SCAN single point with independent-particle optics, 2 runs (20 atoms, 128 k-points, spin-polarised): 2.0 min (1 k-point for the optics, 53 empty bands) and 41 min (107 empty bands, k·p interpolation between the k-points) on 16 vCPUs (Intel Xeon).", "Together these used 18 vCPU-hours."]}}